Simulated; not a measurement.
{"formula": "Na3Pa2TaN6", "space_group": "C2/m", "property": "band gap", "method": {"name": "HSE06, without phonons or spin–orbit coupling, but for the values that name the coupling", "program": "dft", "known_error": "In our three tests on gaps that end in an empty f level, HSE06 without spin–orbit coupling lay 0 to 1.1 eV above the measured optical gap."}, "notes": ["The change that spin–orbit coupling makes to the gap is from HSE06 made self-consistent with it.", "Coordinates of k are in the reciprocal axes of the conventional cell.", "The remaining notes are on the crystal's structure and ground state.", "Few compounds of Pa have been made, so a missing competing phase is likelier than usual."], "structure": {"cell": {"a": 5.909, "b": 10.252, "c": 5.976, "beta": 108.9}, "sites": [["Na", "2a", 0, 0, 0], ["Na", "4g", 0, 0.3435, 0], ["Pa", "4h", 0, 0.1669, 0.5], ["Ta", "2d", 0, 0.5, 0.5], ["N", "4i", 0.2461, 0, 0.6875], ["N", "8j", 0.2191, 0.3428, 0.6885]], "relaxed_in": "r²SCAN", "starting_structure": "a calculated one from the Alexandria database"}, "values": {"band_gap_eV": 2.64, "gap_type": "indirect", "valence_top_at": "zone-boundary point k = (0.5, 0.5, 0)", "conduction_bottom_at": "Γ", "least_direct_gap_eV": 2.75, "least_direct_gap_at": "Γ", "band_gap_with_spin_orbit_eV": 2.41, "least_direct_gap_with_spin_orbit_eV": 2.67}, "ground_state": {"method": "r²SCAN", "program": "dft", "energy_above_hull_meV_per_atom": 31, "band_gap_eV": 1.85, "band_gap_with_spin_orbit_eV": 1.6, "magnetic_order": "none"}, "run_times": {"this_property": ["HSE06 single point with band energies, 2 runs (12 atoms): 14 s (3×3×3 k-mesh, bands at 2 k-points) and 51 s (4×4×4 k-mesh, bands at 1 k-point) on 16 vCPUs.", "HSE06+SOC single point with band energies (12 atoms, 3×3×3 k-mesh, bands at 2 k-points): 2.2 min on 16 vCPUs (Intel Xeon).", "Together these used 52 vCPU-minutes."]}}